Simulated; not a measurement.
{"formula": "CoPdSn4", "space_group": "P4/mmm", "property": "orbital make-up of the electronic states", "method": {"name": "r²SCAN, with Löwdin's projections of the states", "program": "our DFT code", "known_error": "In our tests on 61 crystals, our DFT code and VASP agreed within 0.05 eV on a centre and 1 point on a share nine times in ten, but another choice of orbitals often changes a share by 10 to 60% of itself, and typically moves a centre by 0.1 eV, or by 0.3 for an early metal's d and 0.7 for a metal's p."}, "notes": ["Our DFT code projects the states on free atoms' orbitals, made orthogonal by Löwdin's method, and our own script averages over energy, so counts and shares are approximate.", "A shell's centre is the mean energy of the middle 80% of its filled states, over all its element's atoms, and its marks are the means around their 10% and 90% points. Its count includes its share of the bonds, so a formally empty shell has one too.", "Energies are from the Fermi level, and states are counted down to −12 eV, or −17 for Sn 5s and Sn 5p. A shell may have gaps between its marks, so its centre is a mean and needn't be a level. Weight in a distant band can pull a mark far out, and the centre too.", "Densities of states are of both spins, and are converged to about 5%, except beside narrow peaks and in dips. Those at the Fermi level are averaged over about 0.1 eV, so beside a steep edge they take in its tail.", "The rest of the states lies in shells that aren't named, such as most elements' outer s, or in no orbital, as between the atoms. Most metals' empty p shells aren't projected on, so their neighbours' counts and shares take in part of that weight.", "These states are calculated without spin–orbit coupling, which would split Sn 5p.", "The remaining notes are on the crystal's structure and ground state.", "r²SCAN puts the magnetic metals Cr, Fe and Co too low in energy beside many of their compounds, so one that has been made can seem unstable, most of all where that element is among its competing phases. r²SCAN puts grey tin, the reference for Sn, about 0.1 eV per atom too far below white tin, the metal (against the real difference in Mehl et al., arXiv:2010.07168). So a metal's formation energy can be about 0.1 eV too high for each Sn atom, as our fit to measured intermetallics also finds, with a wide scatter. That changes its energy above the hull only where elemental Sn is a competing phase."], "caution": "The crystal's structure or ground state is in some doubt; see the notes after the results.", "values": {"filled_shells": {"Co 3d": {"electrons_per_atom": 8.1, "centre_eV": -1.57, "lower_mark_eV": -3.0, "upper_mark_eV": -0.7}, "Pd 4d": {"electrons_per_atom": 9.3, "centre_eV": -3.98, "lower_mark_eV": -5.6, "upper_mark_eV": -2.5}, "Sn 5s": {"electrons_per_atom": 1.4, "centre_eV": -7.71, "lower_mark_eV": -10.5, "upper_mark_eV": -2.5}, "Sn 5p": {"electrons_per_atom": 2.6, "centre_eV": -3.78, "lower_mark_eV": -8.3, "upper_mark_eV": -0.9}}, "states_at_the_fermi_level_per_eV_per_atom": 0.39, "mean_states_per_eV_per_atom_in_ranges_from_the_fermi_level": {"−1.5 to 0 eV": 0.79, "−0.3 to 0 eV": 0.31, "0 to 0.3 eV": 0.44, "0 to 1.5 eV": 0.45}, "shares_at_the_fermi_level_percent": {"Sn 5p": 41, "Co 3d": 32, "Sn 5s": 14, "Pd 4d": 7, "the rest": 5}, "states_at_the_fermi_level_per_eV_per_atom_of_its_element": {"Co 3d": 0.74, "Pd 4d": 0.15, "Sn 5s": 0.083, "Sn 5p": 0.24}}, "structure": {"cell": {"a": 4.434, "c": 6.388}, "sites": [["Co", "1a", 0, 0, 0], ["Pd", "1d", 0.5, 0.5, 0.5], ["Sn", "4i", 0, 0.5, 0.2378]], "relaxed_in": "r²SCAN", "starting_structure": "a calculated one from the Alexandria database"}, "ground_state": {"method": "r²SCAN", "program": "our DFT code", "energy_above_hull_meV_per_atom": 29, "magnetic_order": "antiferromagnetic", "kind_of_order_is_decided_in_this_method": false}, "notes_on_the_results": {"notes": ["Within 1.5 eV of the Fermi level the density of states, per eV and atom and averaged over about 0.1 eV, is highest (1.46) at −1.45 eV. It stays above half of that from −1.78 to −0.68 eV, which reaches beyond those 1.5 eV. Within 1.5 eV of the Fermi level it is lowest (0.29) at −0.15 eV.", "The remaining notes are on the crystal's structure and ground state.", "The magnetic order is undecided, since the lowest states are too close to rank with confidence. Only some starts reach its moments, and DFT often gives such a metal moments that the real one lacks, so this one's may not be real."]}, "run_times": {"this_property": ["Our DFT code, r²SCAN single point with density of states (12 atoms, 7×7×7 k-mesh, 12×12×12 k-mesh for the density of states, spin-polarised): 44 s on 16 vCPUs (AMD EPYC)."]}}